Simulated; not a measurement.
{"formula": "Ba2Sr2Ga3", "space_group": "C2/m", "property": "orbital make-up of the electronic states", "method": {"name": "r²SCAN, with Löwdin's projections of the states", "program": "our DFT code", "known_error": "In our tests on 61 crystals, our DFT code and VASP agreed within 0.05 eV on a centre and 1 point on a share nine times in ten, but another choice of orbitals often changes a share by 10 to 60% of itself, and typically moves a centre by 0.1 eV, or by 0.3 for an early metal's d and 0.7 for a metal's p."}, "notes": ["Our DFT code projects the states on free atoms' orbitals, made orthogonal by Löwdin's method, and our own script averages over energy, so counts and shares are approximate.", "A shell's centre is the mean energy of the middle 80% of its filled states, over all its element's atoms, and its marks are the means around their 10% and 90% points. Its count includes its share of the bonds, so a formally empty shell has one too.", "Energies are from the Fermi level, and states are counted down to −17 eV. A shell may have gaps between its marks, so its centre is a mean and needn't be a level. Weight in a distant band can pull a mark far out, and the centre too.", "Densities of states are of both spins, and are converged to about 5%, except beside narrow peaks and in dips. Those at the Fermi level are averaged over about 0.1 eV, so beside a steep edge they take in its tail.", "The rest of the states lies in shells that aren't named, such as most elements' outer s, or in no orbital, as between the atoms. Most metals' empty p shells aren't projected on, so their neighbours' counts and shares take in part of that weight.", "The empty d shells of Ba and Sr are projected on for the shares, and not for the counts.", "The d shells of Ba and Sr are wide enough to take in part of the neighbours' states, so their weight at the Fermi level can be too high.", "These states are calculated without spin–orbit coupling, which would split Ba 5p."], "values": {"filled_shells": {"Ba 5p": {"electrons_per_atom": 5.9, "centre_eV": -14.15, "lower_mark_eV": -14.4, "upper_mark_eV": -14.0}, "Ga 4s": {"electrons_per_atom": 1.6, "centre_eV": -5.6, "lower_mark_eV": -7.1, "upper_mark_eV": -3.2}, "Ga 4p": {"electrons_per_atom": 2.8, "centre_eV": -1.12, "lower_mark_eV": -4.0, "upper_mark_eV": -0.2}}, "states_at_the_fermi_level_per_eV_per_atom": 0.69, "mean_states_per_eV_per_atom_in_ranges_from_the_fermi_level": {"−1.5 to 0 eV": 0.83, "−0.3 to 0 eV": 0.78, "0 to 0.3 eV": 0.61, "0 to 1.5 eV": 0.81}, "shares_at_the_fermi_level_percent": {"Ga 4p": 42, "Sr 4d": 24, "Ba 5d": 23, "Ga 4s": 2, "the rest": 9}, "states_at_the_fermi_level_per_eV_per_atom_of_its_element": {"Ba 5d": 0.55, "Sr 4d": 0.58, "Ga 4s": 0.033, "Ga 4p": 0.67}}, "structure": {"cell": {"a": 15.562, "b": 4.106, "c": 8.685, "beta": 112.43}, "sites": [["Ba", "4i", 0.3251, 0, 0.7264], ["Sr", "4i", 0.4154, 0, 0.2203], ["Ga", "2a", 0, 0, 0], ["Ga", "4i", 0.0776, 0, 0.4757]], "relaxed_in": "r²SCAN", "starting_structure": "a calculated one from the Alexandria database"}, "ground_state": {"method": "r²SCAN", "program": "our DFT code", "energy_above_hull_meV_per_atom": 96, "magnetic_order": "none"}, "notes_on_the_results": {"notes": ["Within 1.5 eV of the Fermi level the density of states, per eV and atom and averaged over about 0.1 eV, is highest (1.09) at +1.05 eV. Within 1.5 eV of the Fermi level it is lowest (0.55) at +0.25 eV."]}, "run_times": {"this_property": ["Our DFT code, r²SCAN single point with density of states, 2 runs (7 atoms, 405 k-points, 2,312-point k-mesh for the density of states): 33 to 96 s each on 16 vCPUs.", "Of these, the runs added for the analysis of the shells (methods run: r²SCAN) used 8.8 vCPU-minutes.", "Of these, the runs added for the analysis of the Fermi level (methods run: r²SCAN) used 26 vCPU-minutes.", "A calculation may also rest on runs that weren't added for it."]}}